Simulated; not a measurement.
{"formula": "RbLaW2O8", "space_group": "C2/m", "property": "point defect", "of": {"defect": "interstitial H"}, "method": {"name": "r²SCAN supercell at one k-point, searched from several starting structures in PBEsol, corrected for its size, and set against HSE06's band edges", "program": "VASP 6.6.1, with our DFT code for the band edges and the permittivity, and pydefect 0.10.1 for the correction"}, "notes": ["Charges from +1 to −1 were calculated, in a supercell of 96 atoms whose images lie 10.9 Å apart. There, at one mean-value k-point, away from Γ, VASP relaxed eleven defect structures with PBEsol, and then, with r²SCAN, the best at each charge that the defect held. A relaxation stops, often at its first step in the second functional, once it is predicted to gain under 4 meV more in the first or 8 meV in the second, and that gain is counted. One that runs out of steps may have up to 50 meV left. The size correction (after Kumagai and Oba) uses a static permittivity of 12.3 to 14.2 by axis.", "The band edges are HSE06's, by our DFT code, 5.2 eV apart. Aligned by the mean electrostatic potential, HSE06's valence-band top lies 0.72 eV below r²SCAN's, and its conduction-band bottom 0.46 eV above r²SCAN's, whose gap is 4.01 eV with the supercell's settings. These values leave out spin–orbit coupling, which narrows the ground state's gap by 0.08 eV. Unless it is said below, a deep level stays put while those edges move, so its depth changes by that edge's shift.", "Only its likeliest places were calculated, so a lower one may have been missed. Only the nearest neighbours are listed, so longer bonds may be left out.", "The remaining notes are on the crystal's structure and ground state.", "In a wide-gap oxide of Ti, V, Nb, Ta, Mo or W, the gap in r²SCAN is typically 0 to 15% below the measured edge of absorption, by our tests."], "caution": "Some of these results are doubtful; see the notes after them.", "structure": {"cell": {"a": 10.39, "b": 10.941, "c": 7.682, "beta": 126.03}, "sites": [["Rb", "4i", 0.1853, 0, 0.5322], ["La", "4g", 0, 0.1973, 0], ["W", "4h", 0, 0.3369, 0.5], ["W", "4i", 0.3024, 0, 0.0672], ["O", "4i", 0.0836, 0, 0.9084], ["O", "4i", 0.4859, 0, 0.6547], ["O", "8j", 0.0438, 0.2389, 0.3571], ["O", "8j", 0.1667, 0.3745, 0.0519], ["O", "8j", 0.2154, 0.3743, 0.7307]], "relaxed_in": "r²SCAN", "starting_structure": "a measured one from the Crystallography Open Database"}, "values": {"stable_charges": null, "transition_levels": null, "formation_energy_with_fermi_level_at_valence_band_top_eV": null, "formation_energy_with_fermi_level_in_mid_gap_eV": null}, "ground_state": {"method": "r²SCAN", "program": "our DFT code", "energy_above_hull_meV_per_atom": 0, "magnetic_order": "none"}, "notes_on_the_results": {"notes": ["The defect's levels aren't settled, since at a charge of 0 a run didn't finish or didn't settle.", "The study goes on without counting those runs of the defect, so none of the numbers below is settled. As the Fermi level rises through the gap, the defect's charge goes from +1 to 0, then −1. (+1/0) lies 3.76 eV above the valence-band top and 1.44 eV below the conduction-band bottom. (0/−1) lies 4.21 eV above the valence-band top and 0.99 eV below the conduction-band bottom. A missing state could only deepen the donor and acceptor levels.", "At a charge of +1, it has 1 O at 1.00 Å. At a charge of 0, with one unpaired electron and 78% of the atoms' spin on one W, it has 1 O at 0.99 Å. At a charge of −1, it has 1 O at 0.99 Å.", "Formation energy, not settled: 0.33 eV with the Fermi level in mid-gap (−2.27 eV at the valence-band top and 0.50 eV at the conduction-band bottom), under the conditions of growth that favour the defect most, with a chemical potential, counted from the element at 0 K, of −0.71 eV for H, in equilibrium with H₂ gas at 1000 K and 1 bar. Steam and other gaseous compounds are counted only as solids at 0 K, so in a crystal that hydrogen reduces easily the true energy is higher. Where the energy is below zero, the defect would form until it had moved the Fermi level. From H₂ gas at 1000 K and 1 bar, whatever else that would form, H⁺ costs −2.27 eV with the Fermi level at the valence-band top.", "At a charge of 0 the defect can capture a hole from the valence-band top, which frees 3.76 eV. Its luminescence isn't settled, since its levels aren't, so these numbers are only for information. The atoms then move, by 2.4 amu^½ Å in mass-weighted distance, and give 1.02 eV to phonons, so the emission peaks at 2.74 eV. Of that relaxation, 0.30 eV is the correction for the cell's size, mostly for the ions' polarisation beyond it. The motion and its forces are only those within the cell. By the forces that set off that motion, the phonons' mean energy is 75 meV, and so the Huang–Rhys factor is 14. That makes the band 0.65 eV wide at half its height in the cold, and 0.69 eV at 300 K. The two states' parabolas cross 1.8 eV up, which is the classical barrier to capture without light. Any error in HSE06's gap passes into these energies.", "At a charge of 0 at least one starting structure didn't settle, or rearranged the whole cell, and is left out. In r²SCAN the lowest state at a charge of −1 came from the proton's own structure, and lies 0.26 eV below the best from the other starting structures. From +1 to that state the H stays bonded to O, and the highest filled orbital then has its largest share, 43%, on one W.", "Another form of this crystal is 2 meV per atom lower, so this one may be unstable to a distortion that this supercell can't hold."], "on_the_method": {"known_error": "This sort of defect wasn't checked systematically, but donors' levels deeper than 0.1 eV were 0.4 eV from measured ones on average, and anion vacancies' 0.6 eV; formation energies were 0.5 eV off for Schottky and Frenkel pairs, nearly all in halides, and a like calculation of neutral oxygen vacancies was 0.8 eV off."}}, "run_times": {"this_property": ["Our DFT code, r²SCAN single point (24 atoms, 3×3×3 k-mesh): 12 s on 4 vCPUs (Intel Xeon 6975P-C).", "Our DFT code, HSE06 single point with band energies (24 atoms, 16 k-points, bands at 4 k-points): 57 s on 16 vCPUs (AMD EPYC).", "Our DFT code, r²SCAN single point with band energies (24 atoms, 60 k-points, bands at 4 k-points): 9 s on 16 vCPUs (Intel Xeon).", "Our DFT code, r²SCAN DFPT Γ-point phonons, permittivity and Born charges with their ground state (24 atoms, 3×3×3 k-mesh, further k-points of its own for the field's response): 6 s on one H100 GPU.", "pydefect, finite-size charge corrections, 14 runs: 2 to 3 s each on 4 vCPUs, summing to 33 s.", "Its runs, timed or not, include those on the perfect crystal, and any on an element, but not those behind its hull of competing phases."]}}